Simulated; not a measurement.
{"series": "Sharp joins with Zr-terminated Zr4Al3(10-10)", "what_changes": "the other conductor, and with it the match of the lattices", "about": "These values are gathered from the members' own records, and the series may have further members that aren't given here. A pair of members is compared in the methods that have both. The methods disagree on it if two put it in opposite orders, each by more than any stated margin, and it's otherwise too close to tell if one is within that margin. Signs are counted likewise. A percentage is null where the mean size is within the margin. Agreement between methods doesn't show that they're right.", "quantities": [{"quantity": "the specific resistance at 300 K, in fΩ m²", "methods_and_checks": ["Landauer transmission at zero bias between perfect leads, by plane-wave DFT, with every method on one structure. The value is 1/G − (1/G₁ + 1/G₂)/2, where G₁ and G₂ are the ballistic conductances of the two leads alone. This method missed its lab check. On sharp joins of 27 pairs of elemental metals, the main method differed from the resistances measured in cold, mostly sputtered multilayers by a factor of 1.8 on average, with 16 too high, and several off by over threefold. A magnet counted by a quarter of the sum of its two spins' resistances. Without the 4 pairs that mix most in those samples the mean factor was 1.6. Where two pairs' measurements differ by over 75%, it ordered them rightly 83% of the time. Through a layer of h-BN it was many orders of magnitude under the one measurement, whose transferred sheet may not have been in clean contact. We found no usable measurement for a conducting liner, a residue or a compound's join."], "members": [{"member": "Cu(111)", "note": "15:3 cells of Cu:Zr4Al3, with their closest rows 16° apart and strains of up to 2.5%.", "r²SCAN": 2.58, "PBEsol": 2.5, "LAK": 2.74}, {"member": "Mo(110)", "note": "12:3 cells of Mo:Zr4Al3, with their closest rows 0° apart and strains of up to 2.9%. Other forms, in r²SCAN: 3.68 (0.03 J/m² higher).", "r²SCAN": 3.86, "PBEsol": 3.62, "LAK": 4.12}, {"member": "Ru(0001)", "note": "14:3 cells of Ru:Zr4Al3, with their closest rows 0° apart and strains of up to 2.3%.", "r²SCAN": 3.19, "PBEsol": 3.12, "LAK": 3.27}], "agreement": {"margin": 0.02, "all methods": {"on_each_member's_sign": {"agree": 3, "disagree": 0}, "on_each_pair's_order": {"agree": 3, "disagree": 0}}, "PBEsol against r²SCAN": {"on_each_member's_sign": {"agree": 3, "disagree": 0}, "on_each_pair's_order": {"agree": 3, "disagree": 0}, "mean_difference": -0.13, "mean_absolute_difference_as_percent_of_the_mean_size": 4.0, "mean_absolute_difference_in_changes_between_members_as_percent_of_their_mean_size": 13.3}, "LAK against r²SCAN": {"on_each_member's_sign": {"agree": 3, "disagree": 0}, "on_each_pair's_order": {"agree": 3, "disagree": 0}, "mean_difference": 0.167, "mean_absolute_difference_as_percent_of_the_mean_size": 5.2, "mean_absolute_difference_in_changes_between_members_as_percent_of_their_mean_size": 14.1}}}, {"quantity": "the work of adhesion (the least, where several interfaces were parted), in J/m²", "methods_and_checks": ["Plane-wave DFT, at 0 K, with the other methods as single points. Works of adhesion missed our lab check, on 12 similar pairs, nearly all with Cu. Clean cells at 0 K differed from the measurements, most of which were made hot, by 99% of their size on average (10 too high)."], "members": [{"member": "Cu(111)", "note": "15:3 cells of Cu:Zr4Al3, with their closest rows 16° apart and strains of up to 2.5%.", "r²SCAN": 2.89, "PBEsol": 3.02, "RPBE": 2.31}, {"member": "Mo(110)", "note": "12:3 cells of Mo:Zr4Al3, with their closest rows 0° apart and strains of up to 2.9%.", "r²SCAN": 3.81, "PBEsol": 3.98, "RPBE": 3.31}, {"member": "Ru(0001)", "note": "14:3 cells of Ru:Zr4Al3, with their closest rows 0° apart and strains of up to 2.3%.", "r²SCAN": 4.57, "PBEsol": 4.72, "RPBE": 3.93}], "agreement": {"margin": 0.05, "all methods": {"on_each_member's_sign": {"agree": 3, "disagree": 0}, "on_each_pair's_order": {"agree": 3, "disagree": 0}}, "PBEsol against r²SCAN": {"on_each_member's_sign": {"agree": 3, "disagree": 0}, "on_each_pair's_order": {"agree": 3, "disagree": 0}, "mean_difference": 0.15, "mean_absolute_difference_as_percent_of_the_mean_size": 4.0, "mean_absolute_difference_in_changes_between_members_as_percent_of_their_mean_size": 2.4}, "RPBE against r²SCAN": {"on_each_member's_sign": {"agree": 3, "disagree": 0}, "on_each_pair's_order": {"agree": 3, "disagree": 0}, "mean_difference": -0.573, "mean_absolute_difference_as_percent_of_the_mean_size": 15.3, "mean_absolute_difference_in_changes_between_members_as_percent_of_their_mean_size": 8.3}}}]}